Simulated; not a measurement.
{"material": "amorphous SiO₂/largely crystalline HfO₂ with an oxide layer of 50% Cs and 50% Gd", "family": "dipole layers between amorphous silica and largely crystalline hafnia", "design": {"dopant": "Gd", "codopant": "Cs", "share": 50}, "added_cations_1e14_per_cm2": {"Cs": 3.63, "Gd": 3.63}, "method": "Learned potentials made this structure. NEP89 quenched the two films, and PET-MAD relaxed them, and then, with every mass set to 25 u, melted the middle of the stack at 5000 K, held it at 3200 K for 4.5 ps, cooled it to 1400 K in 9 ps and then to 100 K, and relaxed it. r²SCAN in VASP at 420 eV (PAW, Γ point, dipole correction) then relaxed it for up to 12 steps, towards 0.12 eV/Å. Atoms tagged 0 stayed where the potentials put them, and those tagged 2 moved as one body. A threshold shift is the vacuum step of a blank, which is the same stack with a layer of HfO₂, less this stack's. The learned potential is poor for open 4f shells, so it melted Y in place of Gd, and only the DFT relaxation tells the two apart. There Gd is trivalent, with its 4f electrons held in the core, so their levels are left out of the gap. Our DFT code has no PAW file of Eu, Gd or Yb with 4f in the core, so VASP calculated these cells. The undoped ones are our DFT code's.", "check_against_measurements": "This method missed its check: for six elements, differences between mean shifts were 0.32 V off, where 0.25 was allowed and predicting no change gives 0.44. That supports a large change's direction, and not its size. The other quantities are unchecked. No measured shift was compared for Cs. Measured with Gd alone, in other stacks: about −0.35 V from a cap of unknown dose, though +0.11 V without the gate's silicon overlayer (Caraveo-Frescas et al., Applied Physics Letters, 2012).", "limits": "There is no silicon channel, gate metal or fixed charge, and the layer was put at the interface by hand. The potentials have no explicit long-range electrostatics. PET-MAD's energies favour large dipoles more than r²SCAN's do, so it probably exaggerates differences between layers. The slab's free faces can set its gap. The melt's height is fixed by an assumed volume for each oxide, which the added thickness mostly repeats.", "note": "This is one small glass. Its step scatters from glass to glass by 0.6 to 1.2 V, depending on the layer, so only the mean of many is a prediction. A state's shares are of its weight inside VASP's PAW spheres, and another division would give other shares.", "zero_of_the_shifts": "The blank only adds HfO₂ to HfO₂, which should shift nothing, yet its vacuum step lies 0.26 ± 0.05 V from that of the stack with no layer, for an unknown cause. So the zero of these shifts is unsure by about that much, and those from the blank were mostly more negative than the measured ones.", "threshold_shift_of_all_cells_V": {"mean": -1.103, "standard_error": 0.09, "cells": 126, "mean_from_the_stack_with_no_layer": -0.842}, "r2SCAN": {"vacuum_step_hafnia_less_silica_eV": -1.881, "slab_gap_eV": 2.921, "highest_filled_state_shares": {"O": 0.98, "Si": 0.02, "Hf": 0.0, "Gd": 0.0, "Cs": 0.0}, "lowest_empty_state_shares": {"O": 0.15, "Si": 0.0, "Hf": 0.85, "Gd": 0.0, "Cs": 0.0}, "threshold_shift_V": 0.201, "largest_force_left_eV_per_angstrom": 0.298, "dopants": {"Cs": {"effective_coordination_number": 6.77, "oxygen_bond_angstrom": 3.205, "share_of_its_oxygens_on_Si": 0.67, "share_of_its_oxygens_on_Hf": 0.33}, "Gd": {"effective_coordination_number": 5.03, "oxygen_bond_angstrom": 2.257, "share_of_its_oxygens_on_Si": 0.26, "share_of_its_oxygens_on_Hf": 0.74}}, "Si_O_Si_bridges": 46, "oxygens_on_one_Si": 5, "O_O_bonds": 0}, "structure_from_the_learned_potentials": {"cell_angstrom": [10.5, 10.5, 30.0], "elements": "O O Si O O Si O Si Si O O O Si O O O O O O O O O O Si O O O O O Si Si O Si Si O O O O Si O O O O Si Si O Si Si Si O O Si Si O Si O O O Si O O O Si O Si O O Si O O O Si O O Hf O O O Hf O Hf O O O O O O Hf O O Hf O O O O O Hf O Hf O Hf O Hf O Hf Hf O Hf Hf Hf O Hf O O Hf O O Hf O Hf O Hf O O O O O O O O Hf Hf O Hf O O O O Hf O Hf O O O O Gd O Cs O O Cs Gd O Cs Cs O O O Gd Gd", "tags": "1011100100000111101111000110011001011110001000101000001011010010000110101212212112111221121111211222112222122221212121221122122111121112222112121111111111111111", "positions_angstrom": [[8.636, 9.05, 13.619], [4.267, 9.809, 8.825], [1.948, 2.627, 10.484], [0.292, 2.866, 13.29], [0.477, 2.061, 10.826], [1.011, 0.326, 6.778], [6.202, 9.382, 6.905], [9.775, 9.464, 12.44], [4.406, 6.244, 7.247], [1.91, 1.123, 5.676], [3.037, 5.492, 7.637], [6.726, 3.792, 5.217], [10.164, 8.204, 6.665], [1.018, 6.596, 10.202], [0.953, 9.703, 12.765], [4.027, 7.12, 14.621], [8.587, 2.914, 11.654], [7.624, 4.59, 7.635], [2.423, 9.456, 10.598], [7.142, 7.768, 11.792], [2.525, 3.277, 11.893], [2.872, 1.402, 9.959], [8.337, 10.475, 7.895], [10.288, 6.881, 9.207], [7.386, 8.302, 8.944], [1.941, 3.844, 9.397], [9.053, 9.355, 10.925], [5.408, 3.419, 7.499], [9.9, 5.67, 8.201], [2.315, 9.06, 12.166], [7.376, 8.023, 13.45], [10.489, 1.35, 7.483], [3.357, 1.663, 6.203], [0.87, 6.714, 11.828], [8.288, 2.269, 6.564], [0.896, 5.272, 12.552], [2.278, 7.432, 12.235], [2.406, 4.15, 14.452], [8.081, 8.136, 10.46], [9.252, 4.658, 5.713], [2.946, 2.609, 7.484], [0.332, 9.541, 6.052], [7.495, 6.769, 14.47], [2.288, 4.052, 7.813], [7.985, 3.82, 6.245], [8.599, 2.178, 9.199], [7.541, 2.482, 10.415], [4.647, 9.438, 7.284], [2.839, 10.394, 9.348], [0.233, 6.815, 6.03], [1.908, 10.267, 8.002], [6.268, 4.406, 8.488], [8.918, 1.454, 7.802], [4.84, 5.424, 5.881], [1.562, 3.886, 13.105], [10.433, 8.205, 8.279], [10.201, 7.637, 12.401], [6.638, 3.877, 9.96], [7.622, 9.087, 7.559], [8.989, 6.838, 10.171], [4.16, 0.255, 6.431], [5.475, 5.844, 8.455], [9.928, 2.088, 12.096], [4.175, 7.852, 7.037], [10.364, 5.351, 6.669], [8.543, 8.26, 6.506], [1.026, 4.237, 6.812], [4.412, 8.668, 14.346], [6.032, 8.834, 13.975], [4.233, 2.712, 5.287], [6.533, 1.368, 10.794], [5.255, 3.833, 5.902], [0.173, 6.114, 19.073], [6.685, 0.789, 24.722], [7.002, 2.587, 20.663], [6.688, 4.288, 24.732], [1.434, 0.787, 24.723], [8.04, 4.421, 20.456], [2.73, 9.529, 24.354], [0.417, 9.574, 19.08], [6.815, 5.987, 20.74], [9.455, 2.536, 22.963], [5.607, 0.862, 21.006], [0.381, 2.338, 19.025], [3.164, 2.523, 19.11], [9.127, 7.788, 24.775], [6.733, 6.035, 22.771], [4.206, 4.319, 19.302], [8.14, 0.814, 21.027], [6.73, 9.538, 22.765], [1.429, 6.012, 20.659], [0.324, 0.799, 21.139], [3.253, 5.325, 17.884], [5.573, 7.871, 21.023], [6.734, 2.545, 22.769], [5.603, 4.257, 16.304], [6.736, 2.751, 17.231], [1.482, 6.033, 22.771], [2.732, 2.532, 24.357], [6.686, 7.79, 24.724], [7.045, 9.558, 20.644], [8.196, 2.204, 18.912], [7.981, 9.535, 24.349], [4.202, 9.531, 22.963], [0.068, 0.786, 23.249], [7.982, 2.534, 24.353], [5.78, 9.615, 19.072], [7.982, 6.035, 24.356], [2.731, 6.03, 24.358], [0.067, 7.785, 23.25], [3.875, 7.782, 24.781], [4.326, 0.824, 19.35], [3.88, 4.281, 24.783], [8.397, 9.681, 19.073], [5.316, 7.783, 23.253], [0.365, 7.825, 21.103], [4.204, 6.033, 22.97], [9.58, 0.768, 19.563], [1.434, 7.782, 24.726], [0.071, 4.286, 23.253], [2.786, 4.458, 20.687], [1.83, 9.417, 20.529], [9.126, 0.783, 24.774], [9.453, 9.537, 22.958], [8.13, 4.309, 17.234], [3.874, 0.777, 24.776], [1.484, 2.542, 22.77], [3.625, 9.387, 13.059], [0.31, 4.21, 21.076], [2.826, 7.466, 20.231], [4.599, 7.897, 19.082], [5.321, 4.285, 23.257], [8.656, 7.27, 17.571], [1.696, 2.521, 20.605], [5.745, 2.899, 19.099], [4.207, 2.535, 22.97], [1.48, 9.534, 22.767], [9.13, 4.284, 24.777], [5.316, 0.783, 23.251], [8.09, 7.609, 20.535], [9.565, 7.919, 19.169], [1.437, 4.285, 24.731], [4.974, 1.163, 17.469], [9.454, 6.036, 22.967], [3.283, 9.57, 18.981], [9.559, 4.14, 18.912], [7.266, 1.233, 16.179], [4.684, 5.807, 11.513], [5.551, 4.279, 21.185], [2.787, 0.725, 20.823], [2.033, 1.085, 15.985], [3.759, 5.298, 15.805], [9.52, 0.639, 12.62], [5.871, 1.412, 13.364], [0.019, 6.801, 15.235], [5.578, 5.959, 19.183], [5.456, 7.696, 17.254], [4.233, 9.703, 15.553], [6.041, 9.972, 16.723], [7.038, 6.191, 16.589]]}, "structure_after_r2SCAN": {"cell_angstrom": [10.5, 10.5, 30.0], "elements": "O O Si O O Si O Si Si O O O Si O O O O O O O O O O Si O O O O O Si Si O Si Si O O O O Si O O O O Si Si O Si Si Si O O Si Si O Si O O O Si O O O Si O Si O O Si O O O Si O O Hf O O O Hf O Hf O O O O O O Hf O O Hf O O O O O Hf O Hf O Hf O Hf O Hf Hf O Hf Hf Hf O Hf O O Hf O O Hf O Hf O Hf O O O O O O O O Hf Hf O Hf O O O O Hf O Hf O O O O Gd O Cs O O Cs Gd O Cs Cs O O O Gd Gd", "tags": "1011100100000111101111000110011001011110001000101000001011010010000110101212212112111221121111211222112222122221212121221122122111121112222112121111111111111111", "positions_angstrom": [[8.708, 9.09, 13.571], [4.267, 9.809, 8.825], [1.932, 2.623, 10.472], [0.228, 2.939, 13.252], [0.452, 2.093, 10.805], [1.011, 0.326, 6.778], [6.202, 9.382, 6.905], [9.849, 9.506, 12.403], [4.406, 6.244, 7.247], [1.91, 1.123, 5.676], [3.037, 5.492, 7.637], [6.726, 3.792, 5.217], [10.164, 8.204, 6.665], [1.051, 6.611, 10.152], [1.026, 9.735, 12.75], [4.108, 7.485, 14.431], [8.558, 2.933, 11.63], [7.624, 4.59, 7.635], [2.283, 9.401, 10.469], [7.093, 8.028, 11.69], [2.495, 3.278, 11.894], [2.868, 1.382, 9.993], [8.337, 10.475, 7.895], [10.288, 6.881, 9.207], [7.386, 8.302, 8.944], [1.947, 3.837, 9.394], [9.157, 9.412, 10.871], [5.408, 3.419, 7.499], [9.9, 5.67, 8.201], [2.328, 9.076, 12.043], [7.315, 8.293, 13.319], [10.489, 1.35, 7.483], [3.357, 1.663, 6.203], [0.904, 6.756, 11.767], [8.288, 2.269, 6.564], [0.832, 5.296, 12.422], [2.32, 7.443, 12.198], [2.259, 4.3, 14.396], [8.126, 8.238, 10.419], [9.252, 4.658, 5.713], [2.946, 2.609, 7.484], [0.332, 9.541, 6.052], [7.238, 6.943, 14.179], [2.288, 4.052, 7.813], [7.985, 3.82, 6.245], [8.599, 2.178, 9.199], [7.526, 2.462, 10.404], [4.647, 9.438, 7.284], [2.831, 10.389, 9.326], [0.233, 6.815, 6.03], [1.908, 10.267, 8.002], [6.268, 4.406, 8.488], [8.918, 1.454, 7.802], [4.84, 5.424, 5.881], [1.492, 3.945, 13.035], [10.433, 8.205, 8.279], [10.262, 7.697, 12.36], [6.623, 3.862, 9.957], [7.622, 9.087, 7.559], [8.998, 6.888, 10.193], [4.16, 0.255, 6.431], [5.475, 5.844, 8.455], [9.896, 2.12, 12.067], [4.175, 7.852, 7.037], [10.364, 5.351, 6.669], [8.543, 8.26, 6.506], [1.026, 4.237, 6.812], [4.434, 9.034, 14.096], [6.086, 9.249, 13.91], [4.233, 2.712, 5.287], [6.535, 1.336, 10.792], [5.255, 3.833, 5.902], [-0.003, 6.84, 18.503], [6.426, 1.488, 24.14], [6.774, 3.239, 20.14], [6.429, 4.988, 24.15], [1.175, 1.486, 24.14], [7.784, 5.079, 19.946], [2.47, 10.229, 23.771], [0.151, 10.268, 18.524], [6.613, 6.692, 20.179], [9.196, 3.236, 22.381], [5.357, 1.551, 20.491], [0.111, 3.015, 18.485], [2.927, 3.251, 18.558], [8.867, 8.488, 24.192], [6.474, 6.735, 22.188], [4.019, 4.99, 18.857], [7.9, 1.474, 20.482], [6.471, 10.238, 22.183], [1.265, 6.709, 20.067], [0.072, 1.475, 20.572], [2.91, 6.255, 17.719], [5.333, 8.518, 20.483], [6.475, 3.245, 22.186], [5.147, 4.81, 16.172], [6.491, 3.307, 16.793], [1.223, 6.732, 22.188], [2.473, 3.232, 23.774], [6.427, 8.489, 24.141], [6.799, 10.23, 20.104], [7.932, 2.854, 18.395], [7.722, 10.235, 23.766], [3.943, 10.231, 22.381], [-0.191, 1.486, 22.666], [7.723, 3.234, 23.77], [5.487, 10.303, 18.609], [7.723, 6.735, 23.773], [2.471, 6.73, 23.776], [-0.192, 8.485, 22.667], [3.616, 8.482, 24.198], [4.087, 1.524, 18.83], [3.621, 4.981, 24.2], [8.128, 10.35, 18.508], [5.057, 8.483, 22.67], [0.091, 8.508, 20.529], [3.945, 6.733, 22.387], [9.327, 1.439, 19.009], [1.174, 8.482, 24.143], [-0.188, 4.986, 22.671], [2.565, 5.114, 20.215], [1.559, 10.145, 19.989], [8.867, 1.483, 24.191], [9.194, 10.236, 22.375], [7.815, 4.882, 16.717], [3.615, 1.477, 24.194], [1.225, 3.242, 22.187], [3.754, 9.497, 12.662], [0.079, 4.931, 20.501], [2.576, 8.252, 19.852], [4.284, 8.577, 18.624], [5.062, 4.985, 22.674], [8.289, 7.753, 17.268], [1.447, 3.237, 20.036], [5.48, 3.484, 18.658], [3.947, 3.235, 22.387], [1.221, 10.233, 22.184], [8.87, 4.983, 24.194], [5.056, 1.483, 22.668], [7.854, 8.33, 20.064], [9.318, 8.593, 18.688], [1.178, 4.985, 24.148], [4.796, 1.805, 16.966], [9.195, 6.735, 22.384], [3.008, 10.271, 18.454], [9.311, 4.873, 18.38], [7.102, 1.872, 15.691], [4.876, 5.949, 11.556], [5.292, 5.01, 20.622], [2.529, 1.452, 20.256], [1.611, 1.176, 15.684], [3.351, 5.826, 15.612], [9.585, 0.667, 12.617], [5.138, 1.944, 13.001], [-0.513, 6.36, 15.008], [5.416, 6.618, 18.616], [5.146, 8.414, 16.848], [4.064, 10.222, 15.101], [5.908, 10.572, 16.28], [6.577, 6.746, 16.297]]}, "run_times": ["melt and quench of 2 cells with the learned potential PET-MAD, 64 runs (160 atoms): 2,176 to 5,678 s each on 4 vCPUs (AMD EPYC, Intel Xeon).", "r²SCAN relaxation in VASP, 126 runs (160 atoms): 1,190 to 7,216 s each on 16 vCPUs (AMD EPYC, Intel Xeon).", "HSE06 single point in VASP, 4 runs (160 atoms): 1,273 to 1,780 s each on 16 vCPUs (AMD EPYC, Intel Xeon)."]}